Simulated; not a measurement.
{"series": "A free film of Hf0.5Zr0.5O2 with faces that come from the fluorite cube's {100}, 2 layers of cations thick, with its lattice free, bare", "what_changes": "the phase and its face", "about": "These values are gathered from the members' own records, and the series may have further members that aren't given here. A pair of members is compared in the methods that have both. The methods disagree on it if two put it in opposite orders, each by more than any stated margin, and it's otherwise too close to tell if one is within that margin. Signs are counted likewise. A percentage is null where the mean size is within the margin. Agreement between methods doesn't show that they're right.", "quantities": [{"quantity": "the film's energy over the compound's usual crystal, in meV per cation", "methods_and_checks": ["Single points, in VASP unless another code is named, on r²SCAN+rVV10 structures that the learned potential PET-MAD searched, at 0 K with static nuclei. One-shot HSE06 is HSE06's energy and levels on r²SCAN+rVV10's orbitals, without self-consistency. r²SCAN+rVV10's bare surface energies, as means over Wulff shapes, against 17 measured on oxides, nearly all by calorimetry on powders: 28% off on average (our mark is 25%), and 7 are too large in size; the changes between them are 79% off (mark 50%), and 37 of 49 go the right way. This missed our marks. The measurements disagree too: monoclinic ZrO2 has 3.45 J/m² by its heat of solution (Radha et al., 2009), and 1.93 by that of adsorbing water (Drazin and Castro, 2015). r²SCAN+rVV10's shifts of the outer atoms, against 18 from diffraction on TiO2, Al2O3, MgO and ZnO: 64% off on average (our mark is 40%), and 12 are too large in size; 16 of 18 have the right sign. This missed our marks. A search with twice the effort, from another seed, found a lower form, by over 0.02 J/m², in 0 of 40 bare films that keep their phase. The largest gain was 0.00 J/m², or 0% of their mean surface energy. The records give the forms so found, but a film with no such start may have missed as much."], "members": [{"member": "monoclinic (P2₁/c), (001)", "note": "It has left its phase, as it was cut.", "r²SCAN+rVV10": 883.1, "r²SCAN": 708.1, "PBEsol": 662.1, "LDA": 850.9, "one-shot HSE06": 586.7, "HSE06": 587.8}, {"member": "polar orthorhombic (Pca2₁), (001)", "note": "It has left its phase, as it was cut. DFT relaxed no start in that phase.", "r²SCAN+rVV10": 888.0, "r²SCAN": 712.9, "PBEsol": 668.0, "LDA": 857.3, "one-shot HSE06": 592.1, "HSE06": 593.1}, {"member": "polar orthorhombic (Pca2₁), (010)", "note": "It has left its phase, as it was cut.", "r²SCAN+rVV10": 883.2, "r²SCAN": 708.2, "PBEsol": 662.2, "LDA": 850.9, "one-shot HSE06": 586.7, "HSE06": 587.7}, {"member": "polar orthorhombic (Pca2₁), (100)", "note": "It has left its phase, as it was cut. DFT relaxed no start in that phase.", "r²SCAN+rVV10": 888.0, "r²SCAN": 713.0, "PBEsol": 668.0, "LDA": 857.4, "one-shot HSE06": 593.5, "HSE06": 594.6}, {"member": "tetragonal (P4₂/nmc), (001)", "r²SCAN+rVV10": 888.0, "r²SCAN": 712.9, "PBEsol": 668.0, "LDA": 857.4, "one-shot HSE06": 593.9, "HSE06": 595.0}, {"member": "tetragonal (P4₂/nmc), (110)", "note": "It has left its phase, as it was cut.", "r²SCAN+rVV10": 888.0, "r²SCAN": 713.0, "PBEsol": 668.1, "LDA": 857.4, "one-shot HSE06": 592.6, "HSE06": 593.6}], "agreement": {"margin": 8.0, "all methods": {"on_each_member's_sign": {"agree": 6, "disagree": 0}, "on_each_pair's_order": {"agree": 0, "disagree": 0, "too_close_to_tell": 15}}, "r²SCAN against r²SCAN+rVV10": {"on_each_member's_sign": {"agree": 6, "disagree": 0}, "on_each_pair's_order": {"agree": 0, "disagree": 0, "too_close_to_tell": 15}, "mean_difference": -175.0, "mean_absolute_difference_as_percent_of_the_mean_size": 19.7, "mean_absolute_difference_in_changes_between_members_as_percent_of_their_mean_size": null}, "PBEsol against r²SCAN+rVV10": {"on_each_member's_sign": {"agree": 6, "disagree": 0}, "on_each_pair's_order": {"agree": 0, "disagree": 0, "too_close_to_tell": 15}, "mean_difference": -220.0, "mean_absolute_difference_as_percent_of_the_mean_size": 24.9, "mean_absolute_difference_in_changes_between_members_as_percent_of_their_mean_size": null}, "LDA against r²SCAN+rVV10": {"on_each_member's_sign": {"agree": 6, "disagree": 0}, "on_each_pair's_order": {"agree": 0, "disagree": 0, "too_close_to_tell": 15}, "mean_difference": -31.2, "mean_absolute_difference_as_percent_of_the_mean_size": 3.5, "mean_absolute_difference_in_changes_between_members_as_percent_of_their_mean_size": null}, "one-shot HSE06 against r²SCAN+rVV10": {"on_each_member's_sign": {"agree": 6, "disagree": 0}, "on_each_pair's_order": {"agree": 0, "disagree": 0, "too_close_to_tell": 15}, "mean_difference": -295.0, "mean_absolute_difference_as_percent_of_the_mean_size": 33.3, "mean_absolute_difference_in_changes_between_members_as_percent_of_their_mean_size": null}, "HSE06 against r²SCAN+rVV10": {"on_each_member's_sign": {"agree": 6, "disagree": 0}, "on_each_pair's_order": {"agree": 0, "disagree": 0, "too_close_to_tell": 15}, "mean_difference": -294.0, "mean_absolute_difference_as_percent_of_the_mean_size": 33.2, "mean_absolute_difference_in_changes_between_members_as_percent_of_their_mean_size": null}}}, {"quantity": "the film's gap, in eV", "methods_and_checks": ["Single points, in VASP unless another code is named, on r²SCAN+rVV10 structures that the learned potential PET-MAD searched, at 0 K with static nuclei. One-shot HSE06 is HSE06's energy and levels on r²SCAN+rVV10's orbitals, without self-consistency. The crystals' ionisation energies in HSE06, one-shot or self-consistent, against 9 from photoemission on oxides and GaN: 7% off on average (our mark is 10%), and 3 are too large in size; the changes between them are 71% off (mark 50%), and 24 of 27 go the right way. This missed our marks. A search with twice the effort, from another seed, found a lower form, by over 0.02 J/m², in 0 of 40 bare films that keep their phase. The largest gain was 0.00 J/m², or 0% of their mean surface energy. The records give the forms so found, but a film with no such start may have missed as much. One-shot gaps are wider than self-consistent ones by 10% in TiO2, 32% in CeO2, and within 5% of them in our other compounds that had both."], "members": [{"member": "monoclinic (P2₁/c), (001)", "note": "It has left its phase, as it was cut.", "r²SCAN+rVV10": 5.31, "one-shot HSE06": 6.58, "HSE06": 6.47}, {"member": "polar orthorhombic (Pca2₁), (001)", "note": "It has left its phase, as it was cut. DFT relaxed no start in that phase.", "r²SCAN+rVV10": 5.31, "one-shot HSE06": 6.58, "HSE06": 6.47}, {"member": "polar orthorhombic (Pca2₁), (010)", "note": "It has left its phase, as it was cut.", "r²SCAN+rVV10": 5.3, "one-shot HSE06": 6.58, "HSE06": 6.47}, {"member": "polar orthorhombic (Pca2₁), (100)", "note": "It has left its phase, as it was cut. DFT relaxed no start in that phase.", "r²SCAN+rVV10": 5.31, "one-shot HSE06": 6.58, "HSE06": 6.47}, {"member": "tetragonal (P4₂/nmc), (001)", "r²SCAN+rVV10": 5.31, "one-shot HSE06": 6.58, "HSE06": 6.47}, {"member": "tetragonal (P4₂/nmc), (110)", "note": "It has left its phase, as it was cut.", "r²SCAN+rVV10": 5.31, "one-shot HSE06": 6.58, "HSE06": 6.47}], "agreement": {"margin": 0.05, "all methods": {"on_each_member's_sign": {"agree": 6, "disagree": 0}, "on_each_pair's_order": {"agree": 0, "disagree": 0, "too_close_to_tell": 15}}, "one-shot HSE06 against r²SCAN+rVV10": {"on_each_member's_sign": {"agree": 6, "disagree": 0}, "on_each_pair's_order": {"agree": 0, "disagree": 0, "too_close_to_tell": 15}, "mean_difference": 1.27, "mean_absolute_difference_as_percent_of_the_mean_size": 24.0, "mean_absolute_difference_in_changes_between_members_as_percent_of_their_mean_size": null}, "HSE06 against r²SCAN+rVV10": {"on_each_member's_sign": {"agree": 6, "disagree": 0}, "on_each_pair's_order": {"agree": 0, "disagree": 0, "too_close_to_tell": 15}, "mean_difference": 1.16, "mean_absolute_difference_as_percent_of_the_mean_size": 21.9, "mean_absolute_difference_in_changes_between_members_as_percent_of_their_mean_size": null}}}, {"quantity": "the mean strain of the free lattice, in per cent", "methods_and_checks": ["Single points, in VASP unless another code is named, on r²SCAN+rVV10 structures that the learned potential PET-MAD searched, at 0 K with static nuclei. One-shot HSE06 is HSE06's energy and levels on r²SCAN+rVV10's orbitals, without self-consistency. It hasn't been checked against measurements. A search with twice the effort, from another seed, found a lower form, by over 0.02 J/m², in 0 of 40 bare films that keep their phase. The largest gain was 0.00 J/m², or 0% of their mean surface energy. The records give the forms so found, but a film with no such start may have missed as much."], "members": [{"member": "monoclinic (P2₁/c), (001)", "note": "It has left its phase, as it was cut.", "r²SCAN+rVV10": -1.37}, {"member": "polar orthorhombic (Pca2₁), (001)", "note": "It has left its phase, as it was cut. DFT relaxed no start in that phase.", "r²SCAN+rVV10": -1.06}, {"member": "polar orthorhombic (Pca2₁), (010)", "note": "It has left its phase, as it was cut.", "r²SCAN+rVV10": -1.29}, {"member": "polar orthorhombic (Pca2₁), (100)", "note": "It has left its phase, as it was cut. DFT relaxed no start in that phase.", "r²SCAN+rVV10": 0.73}, {"member": "tetragonal (P4₂/nmc), (001)", "r²SCAN+rVV10": 0.47}, {"member": "tetragonal (P4₂/nmc), (110)", "note": "It has left its phase, as it was cut.", "r²SCAN+rVV10": -0.67}]}, {"quantity": "the vacuum's level beside the polarisation's negative face, over that beside its positive one, in eV", "methods_and_checks": ["Single points, in VASP unless another code is named, on r²SCAN+rVV10 structures that the learned potential PET-MAD searched, at 0 K with static nuclei. One-shot HSE06 is HSE06's energy and levels on r²SCAN+rVV10's orbitals, without self-consistency. It hasn't been checked against measurements. A search with twice the effort, from another seed, found a lower form, by over 0.02 J/m², in 0 of 40 bare films that keep their phase. The largest gain was 0.00 J/m², or 0% of their mean surface energy. The records give the forms so found, but a film with no such start may have missed as much."], "members": [{"member": "polar orthorhombic (Pca2₁), (001)", "note": "It has left its phase, as it was cut. DFT relaxed no start in that phase.", "r²SCAN+rVV10": 0.0, "r²SCAN": 0.0, "PBEsol": 0.0, "LDA": 0.0}, {"member": "polar orthorhombic (Pca2₁), (100)", "note": "It has left its phase, as it was cut. DFT relaxed no start in that phase.", "r²SCAN+rVV10": 0.0, "r²SCAN": 0.0, "PBEsol": 0.0, "LDA": 0.0}], "agreement": {"margin": 0.05, "all methods": {"on_each_member's_sign": {"agree": 0, "disagree": 0, "too_close_to_tell": 2}, "on_each_pair's_order": {"agree": 0, "disagree": 0, "too_close_to_tell": 1}}, "r²SCAN against r²SCAN+rVV10": {"on_each_member's_sign": {"agree": 0, "disagree": 0, "too_close_to_tell": 2}, "on_each_pair's_order": {"agree": 0, "disagree": 0, "too_close_to_tell": 1}, "mean_difference": 0.0, "mean_absolute_difference_as_percent_of_the_mean_size": null, "mean_absolute_difference_in_changes_between_members_as_percent_of_their_mean_size": null}, "PBEsol against r²SCAN+rVV10": {"on_each_member's_sign": {"agree": 0, "disagree": 0, "too_close_to_tell": 2}, "on_each_pair's_order": {"agree": 0, "disagree": 0, "too_close_to_tell": 1}, "mean_difference": 0.0, "mean_absolute_difference_as_percent_of_the_mean_size": null, "mean_absolute_difference_in_changes_between_members_as_percent_of_their_mean_size": null}, "LDA against r²SCAN+rVV10": {"on_each_member's_sign": {"agree": 0, "disagree": 0, "too_close_to_tell": 2}, "on_each_pair's_order": {"agree": 0, "disagree": 0, "too_close_to_tell": 1}, "mean_difference": 0.0, "mean_absolute_difference_as_percent_of_the_mean_size": null, "mean_absolute_difference_in_changes_between_members_as_percent_of_their_mean_size": null}}}]}